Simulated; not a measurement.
{"formula": "La3Ag2Ga7", "space_group": "R-3m", "property": "relaxed structure and formation energy", "method": {"name": "r²SCAN", "program": "dft", "known_error": "On alloys and other crystals with few anions or none in our tests, it missed measured formation enthalpies by 0.05 eV per atom and volumes by 1.5% on average. Its competing phases and elements may have used any of our builds. Put on one zero, their energies agreed within 0.13 meV per atom in nine of ten, but about one magnetic run in fifty ended in another state."}, "notes": ["A learned potential took the relaxation's first steps, and DFT finished it. No distortion of lower symmetry was looked for, except any that an order of spins or orbitals brings, so the crystal may be unstable against one.", "The hull is built from a list of measured and predicted phases of these elements, in the same method. Most of those were relaxed by a learned potential and then loosely by DFT, which in a few left the potential's cell as it was.", "In our tests the cohesive energies of 22 transition metals missed by 0.4 eV per atom on average, and a compound carries its elements' errors in proportion.", "The states at the Fermi level are averaged over about 0.1 eV.", "A label such as La1 counts that element's sites, in the structure's order.", "The formation energy is relative to double hcp La, fcc Ag and α-Ga.", "Our list of phases has no other structure of this formula, so none was compared."], "structure": {"cell": {"a": 5.67, "c": 26.739}, "sites": [["La", "3a", 0, 0, 0], ["La", "6c", 0, 0, 0.1412], ["Ag", "6c", 0, 0, 0.3379], ["Ga", "3b", 0, 0, 0.5], ["Ga", "18h", 0.16, 0.84, 0.2508]], "relaxed_in": "r²SCAN", "before_relaxation": {"source": "a calculated one from the Alexandria database", "space_group": "R-3m", "cell": {"a": 5.701, "c": 26.943}, "sites": [["La", "3a", 0, 0, 0], ["La", "6c", 0, 0, 0.1413], ["Ag", "6c", 0, 0, 0.3377], ["Ga", "3b", 0, 0, 0.5], ["Ga", "18h", 0.1602, 0.8398, 0.2503]]}}, "values": {"formation_energy_eV_per_atom": -0.54, "energy_above_hull_meV_per_atom": 108, "cohesive_energy_eV_per_atom": 3.66, "band_gap_eV": 0.0, "states_at_fermi_level_per_eV_per_atom": 0.35, "unenhanced_sommerfeld_coefficient_mJ_per_K2_per_mol_of_atoms": 0.83, "density_g_per_cm3": 7.5, "volume_Å3_per_atom": 20.68, "magnetic_order": "none", "dimensions_of_bonding": 3, "is_polar": false, "nearest_neighbours_Å": {"Ag–Ga": 2.69, "Ga–Ga": 2.72, "La–Ga": 3.24, "La–Ag": 3.28}, "neighbours": {"La1": "6 Ag at 3.28 Å, 12 Ga at 3.59 Å and 2 La at 3.78 Å", "La2": "12 Ga (6 at 3.24, 3 at 3.33 and 3 at 3.34 Å) and 4 La (3 at 3.55 and 1 at 3.78 Å)", "Ag": "6 Ga (3 at 2.69 and 3 at 2.81 Å), 3 La at 3.28 Å and 3 Ag at 3.28 Å", "Ga1": "6 Ga at 2.82 Å and 6 La at 3.34 Å [icosahedron]", "Ga2": "2 Ag at 2.69 and 2.81 Å, 5 Ga (2 at 2.72, 1 at 2.82 and 2 at 2.95 Å) and 5 La (2 at 3.24, 1 at 3.33 and 2 at 3.59 Å) [icosahedron]"}, "lowest_mixture_of_other_formulas": [{"formula": "LaGa2", "space_group": "P6/mmm", "share_of_atoms": 0.5, "formation_energy_eV_per_atom": -0.819, "structure_is_from": "the Materials Project"}, {"formula": "LaAgGa3", "space_group": "I-4m2", "share_of_atoms": 0.417, "formation_energy_eV_per_atom": -0.572, "structure_is_by_analogy": true}, {"formula": "Ag", "share_of_atoms": 0.083}], "energy_above_that_mixture_meV_per_atom": 108}, "notes_on_the_results": {"notes": ["No lower state came from starting with parallel or opposed spins."]}, "run_times": {"relaxation_and_ground_state": ["The learned potential PET-MAD, first guess at the structure, which DFT may not use (12 atoms): 14 s on 4 vCPUs (Intel Xeon).", "r²SCAN single point, 9 runs (12 atoms): from 14 s (196 k-points, light settings) to 39 s (196 k-points, spin-polarised, light settings) on 4 vCPUs, summing to 3.8 min.", "r²SCAN single point, 3 runs (24 atoms, spin-polarised, light settings): from 17 s (98 k-points) to 32 s (100 k-points) on 16 vCPUs (AMD EPYC), summing to 67 s.", "r²SCAN relaxation (12 atoms, 196 k-points, 5 steps): 7 s on 16 vCPUs (AMD EPYC).", "r²SCAN single point with band energies (12 atoms, 196 k-points, bands at 98 k-points): 20 s on 16 vCPUs (Intel Xeon).", "Together these used 41 vCPU-minutes."]}}